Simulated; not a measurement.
{"formula": "AgScO2", "space_group": "P6_3/mmc", "property": "electric field gradients and quadrupole couplings", "method": {"name": "r²SCAN", "program": "dft", "known_error": "In our tests on 74 crystals, 83 quadrupole couplings of various elements lay typically 10% from the measured ones, and within 25% four times in five, though small ones can be far off."}, "notes": ["The gradients are for atoms at rest. Vzz is the tensor's principal value of largest size. A coupling is the size of eQVzz/h, for the isotope's tabulated quadrupole moment Q (Stone, IAEA, INDC(NDS)-0833, 2021).", "The remaining notes are on the crystal's structure and ground state.", "r²SCAN puts Cu's and Ag's filled d levels too high, so such a compound's gap is typically 0.8 to 1.5 eV too narrow, and can close."], "structure": {"cell": {"a": 3.204, "c": 12.401}, "sites": [["Ag", "2c", "1/3", "2/3", 0.25], ["Sc", "2a", 0, 0, 0], ["O", "4f", "1/3", "2/3", 0.0826]], "relaxed_in": "r²SCAN", "starting_structure": "a calculated one from the Materials Project"}, "values": {"sites": {"Ag": {"Vzz_1e21_V_per_m2": -19.3, "asymmetry": 0.0}, "Sc": {"Vzz_1e21_V_per_m2": 3.74, "asymmetry": 0.0, "Vzz_axis": "along c", "isotope": "45Sc", "quadrupole_coupling_size_MHz": 19.9, "highest_NQR_line_MHz": 4.26}, "O": {"Vzz_1e21_V_per_m2": 5.55, "asymmetry": 0.0, "isotope": "17O", "quadrupole_coupling_size_MHz": 3.43, "highest_NQR_line_MHz": 1.03}}}, "ground_state": {"method": "r²SCAN", "program": "dft", "energy_above_hull_meV_per_atom": 0, "magnetic_order": "none"}, "run_times": {"this_property": ["r²SCAN single point with electric field gradients (8 atoms, 432 k-points): 5 s on 4 vCPUs (AMD EPYC)."]}}